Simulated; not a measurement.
{"molecule": "Hf(NHtBu)(OMe)3", "what": "The cross section and rate for the ionisation of (tert-butylamido)trimethoxohafnium by electrons, with its polarisability, in the gas", "formula": "C7H19HfNO3", "ligands": {"NHtBu": "tert-butylamido", "OMe": "methoxo"}, "about": "Each species is calculated as one molecule in vacuum, in its lowest form found. Molecules are chosen to fill series, and some have never been made.", "series": ["The ions of M(NHtBu)(OMe)3, in the gas", "The ions of Hf(OMe)3X, in the gas"], "method": {"structure": "The lowest form found of the neutral, a singlet, from starts that the learned potential OrbMol-v2 proposed. It was relaxed in ωB97X-D3(BJ), in PySCF.", "cross_section": "The binary-encounter-Bethe (BEB) model of Kim and Rudd (Phys. Rev. A 50, 3954), a formula with no fitted constant, on the binding and kinetic energies of Hartree–Fock orbitals from PySCF 2.15.1. Those are in def2-TZVP. The level with the largest share (99%) of the orbital that ωB97X-D3(BJ)'s ion lacks is moved to ωB97M-V's vertical ionisation energy, as is any that lies above that, and the others keep Hartree–Fock's energies, which are often too deep. The rates depend strongly on those levels, so they're rougher than the peak. It's the total over all the ions that a collision gives, but leaves out excitation followed by autoionisation. Orbitals of like energies are listed together. Atoms beyond Ne have that basis uncontracted, and SBKJC core potentials, after Huo and Kim (Chem. Phys. Lett. 319, 576). Ionisation from those cores is left out.", "on_G₀W₀'s_levels": "The same sum, on ωB97X-D3(BJ)'s orbitals in that basis, with their binding energies from PySCF's G₀W₀ (density-fitted, by analytic continuation), and with no level moved. Each estimates a band of the photoelectron spectrum, without spin–orbit coupling, though beyond about 20 eV a real band often breaks up into satellites. Levels that DFT puts deeper than 40 eV only keep DFT's energies, and are marked so. A level's make-up is Löwdin's, in the free atoms' orbitals.", "dipole_and_polarisability": "ωB97M-V without its VV10 term, in PySCF, with all electrons in x2c-TZVPPall and diffuse functions. The polarisability is the electronic part alone, from the dipole in small static fields."}, "checks_against_measurements": ["On 1 measured peak cross section of a transition metal's compound, BEB on Hartree–Fock's levels is off by 0.30 Å² (2.0%), but that is too few to judge. BEB on G₀W₀'s levels is off by 9.7%.", "The rates, and the cross sections away from the peak, aren't checked.", "On 23 measured first photoelectron bands of transition metals' compounds (mostly closed shells), G₀W₀ is off by a mean of 0.25 eV (2.6%) and at most 0.7 eV, which passes the limit of 5% that was set beforehand. Their deeper levels aren't checked.", "On 16 measured polarisabilities (of hydrides, halides, three metallocenes and OsO4), ωB97M-V is off by a mean of 0.31 Å³ (3.6%), which passes the limit of 6% that was set beforehand, as do its trends. It had no case like this one, so this counts as unchecked."], "vertical_ionisation_energy_eV": {"ωB97M-V": 8.05, "PBE0-D3(BJ)": 7.81, "r²SCAN-D4": 7.61, "B2GP-PLYP-D3(BJ)": 8.01}, "Hartree–Fock_orbitals_[binding_eV,kinetic_eV,electrons]": [[9.5, 42.7, 2, "moved to the ionisation energy"], [11.4, 54.1, 2], [11.7, 50.0, 6], [12.2, 44.7, 6], [12.9, 33.4, 2], [13.1, 37.2, 2], [13.8, 28.4, 2], [14.1, 32.7, 2], [14.6, 26.9, 2], [15.0, 28.3, 2], [16.2, 30.6, 4], [16.4, 41.1, 4], [16.6, 36.2, 8], [16.8, 42.4, 2], [16.9, 36.8, 2], [16.9, 47.2, 2], [17.3, 31.4, 2], [20.1, 37.3, 2], [24.4, 43.6, 6], [25.2, 34.6, 4], [27.3, 42.8, 2], [31.5, 42.6, 2], [35.2, 70.8, 6], [44.8, 43.3, 6], [81.1, 33.1, 2], [305.9, 436.0, 14], [421.8, 601.9, 2], [558.5, 794.4, 6]], "BEB_cross_section_Å²": {"10 eV": 0.364, "12 eV": 0.821, "15 eV": 3.1, "20 eV": 8.95, "30 eV": 18.4, "50 eV": 26.8, "70 eV": 29.2, "100 eV": 29.0, "200 eV": 23.7, "500 eV": 14.2, "1000 eV": 8.67}, "its_peak": {"eV": 81, "Å²": 29.4}, "BEB_rate_coefficient_for_Maxwellian_electrons_m³_per_s": {"kT = 2 eV": {"value": 6.3e-16, "with_the_methods'_highest_and_lowest_ionisation_energies": [6.3e-16, 7.6e-16]}, "kT = 3 eV": {"value": 4.9e-15, "with_the_methods'_highest_and_lowest_ionisation_energies": [4.9e-15, 5.3e-15]}, "kT = 5 eV": {"value": 3.3e-14, "with_the_methods'_highest_and_lowest_ionisation_energies": [3.3e-14, 3.4e-14]}, "kT = 10 eV": {"value": 1.8e-13, "with_the_methods'_highest_and_lowest_ionisation_energies": [1.8e-13, 1.9e-13]}}, "on_G₀W₀'s_levels": {"G₀W₀_levels_[binding_eV,kinetic_eV,electrons,make-up]": [[8.3, 45.2, 2, "69% N 2p"], [9.9, 57.9, 2, "77% O 2p"], [10.2, 53.7, 4, "68% O 2p"], [10.5, 51.7, 2, "60% O 2p"], [10.9, 48.5, 4, "55% O 2p"], [11.1, 41.4, 2, "47% C 2p"], [12.0, 35.7, 4, "56% C 2p, 24% H 1s"], [13.0, 29.1, 2, "57% C 2p, 42% H 1s"], [13.0, 34.1, 2, "43% C 2p, 34% H 1s"], [13.7, 27.5, 2, "59% C 2p, 35% H 1s"], [14.0, 28.8, 2, "52% C 2p, 31% H 1s"], [15.1, 32.0, 4, "52% C 2p, 24% H 1s"], [15.1, 35.0, 6, "47% C 2p, 23% H 1s"], [15.1, 40.2, 8, "40% C 2p, 32% O 2p"], [15.4, 32.3, 2, "49% C 2p, 22% H 1s"], [15.4, 49.6, 2, "50% O 2p, 26% C 2p"], [15.9, 30.6, 2, "49% C 2p, 22% H 1s"], [18.0, 38.2, 2, "28% H 1s, 26% C 2p"], [21.7, 45.6, 6, "35% C 2s, 31% H 1s"], [22.2, 35.4, 4, "47% C 2s, 32% H 1s"], [23.5, 43.9, 2, "28% C 2s, 27% N 2s"], [26.7, 42.7, 2, "40% C 2s, 28% N 2s"], [29.9, 71.0, 6, "63% O 2s"], [40.5, 43.0, 6, "95% Hf 5p", "DFT's"], [72.6, 33.5, 2, "97% Hf 5s", "DFT's"], [279.9, 435.5, 14, "99% C 1s", "DFT's"], [390.7, 601.4, 2, "100% N 1s", "DFT's"], [522.2, 793.8, 6, "100% O 1s", "DFT's"]], "BEB_cross_section_Å²": {"10 eV": 0.285, "12 eV": 1.51, "15 eV": 4.67, "20 eV": 12.1, "30 eV": 22.8, "50 eV": 31.8, "70 eV": 34.0, "100 eV": 33.4, "200 eV": 26.9, "500 eV": 15.9, "1000 eV": 9.7}, "its_peak": {"eV": 77, "Å²": 34.1}, "BEB_rate_coefficient_for_Maxwellian_electrons_m³_per_s": {"kT = 2 eV": 8.8e-16, "kT = 3 eV": 6.9e-15, "kT = 5 eV": 4.4e-14, "kT = 10 eV": 2.3e-13}, "agreement": "Its first level, at 8.32 eV, is 3% above ωB97M-V's vertical ionisation energy. Its peak is 16% above that on Hartree–Fock's levels, and its rate at kT = 3 eV is 41% above theirs."}, "in_ωB97M-V": {"dipole_moment_D": 0.12, "mean_polarisability_Å³": 22.7}, "atoms_in_ωB97X-D3(BJ)_Å": "Hf 0.000 0.000 0.000; C 2.387 -0.078 -2.099; C 2.286 1.395 -1.684; C 3.613 1.842 -1.052; C 1.979 2.256 -2.918; N 1.200 1.507 -0.708; H 2.607 -0.716 -1.226; H 1.443 -0.420 -2.556; H 3.189 -0.233 -2.836; H 4.449 1.763 -1.767; H 3.842 1.223 -0.171; H 3.547 2.892 -0.722; H 2.781 2.185 -3.672; H 1.032 1.935 -3.380; H 1.875 3.316 -2.632; H 1.086 2.464 -0.394; C -1.560 -1.339 -2.610; O -0.985 -0.827 -1.451; H -0.944 -1.103 -3.497; H -1.660 -2.438 -2.548; H -2.566 -0.913 -2.773; C 1.969 -2.250 1.447; O 1.058 -1.352 0.901; H 1.653 -3.293 1.264; H 2.059 -2.107 2.539; H 2.974 -2.117 1.004; C -2.158 1.272 2.159; O -1.190 0.887 1.232; H -2.097 2.357 2.353; H -3.173 1.048 1.787; H -2.019 0.744 3.119", "run_times": ["ωB97X-D3(BJ) relaxations of a neutral species, with its vibrations, and its single points in four functionals and with spin–orbit coupling, and its ions at that structure, its Hartree–Fock orbitals and its dipole in small fields, in PySCF (31 atoms): 2,371 s on 16 vCPUs (AMD EPYC).", "ωB97X-D3(BJ) single points of a neutral and its cation, with the neutral's Hartree–Fock orbitals and G0W0 levels, in PySCF (31 atoms): 546 s on 16 vCPUs (AMD EPYC)."]}